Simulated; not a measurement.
{"formula": "CsTl2YF6", "space_group": "R-3", "property": "spin–orbit splittings at the band edges", "method": {"name": "r²SCAN with spin–orbit coupling", "program": "dft", "known_error": "In our tests on 11 semiconductors with no atom heavier than tellurium, r²SCAN's split-off energies were typically 5% under the measured ones (in Carrier and Wei, arXiv:cond-mat/0403409), while its gaps are usually too narrow, and its spin splittings have had only one test against measurement (Sakano et al., arXiv:1205.3005)."}, "notes": ["The bands, and so the gap, were made self-consistent with spin–orbit coupling, with no atom moved.", "The crystal has an inversion, which with time reversal keeps every level twofold, so no band's spins are split.", "Coordinates of k are in the reciprocal axes of the conventional cell.", "The remaining notes are on the crystal's structure and ground state.", "The gap of a halide in r²SCAN is typically 25 to 35% too narrow, by our tests.", "With spin–orbit coupling a gap in r²SCAN is usually too narrow, so it needn't be nearer the real one than the gap without."], "structure": {"cell": {"a": 7.024, "c": 15.677}, "sites": [["Cs", "3a", 0, 0, 0], ["Tl", "6c", 0, 0, 0.2717], ["Y", "3b", 0, 0, 0.5], ["F", "18f", 0.0069, 0.2468, 0.5862]], "relaxed_in": "r²SCAN", "starting_structure": "a calculated one from the Alexandria database"}, "values": {"r²SCAN_gap_without_the_coupling_eV": 4.93, "r²SCAN_gap_with_the_coupling_eV": 4.72, "valence_top_at": "Γ", "conduction_bottom_at": "zone-boundary point k = (0, 0.5, 1)", "valence_spin_splitting_meV": 0, "valence_spin_splitting_coefficient_α_eV_Å": 0, "conduction_spin_splitting_meV": 0, "conduction_spin_splitting_coefficient_α_eV_Å": 0}, "ground_state": {"method": "r²SCAN", "program": "dft", "energy_above_hull_meV_per_atom": 49, "magnetic_order": "none"}, "notes_on_the_results": {"notes": ["Without the coupling, neither edge is a threefold level that lies clear of the other bands, so no split-off energy is given."]}, "run_times": {"this_property": ["r²SCAN+SOC single point with band energies (10 atoms, 50 k-points, with a search for the band edges over many further k-points): 17 s on 16 vCPUs (Intel Xeon)."]}}